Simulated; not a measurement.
{"material": "amorphous W₇₄P₁₈Pt₈", "nominal_atomic_percent": {"P": 18.0, "Pt": 8.0, "W": 74.0}, "how_its_cells_were_made": "The learned potential PET-MAD-S 1.6 cooled 6 melts of about 100 atoms (starting temperature 2900 to 3600 K) at 32 to 40 K/ps, with its pressure corrected to DFT's, to 45% of their starting temperature, and then to 300 K in a few ps. VASP, in r²SCAN at one k-point, without spin, then relaxed each glass's atoms and volume at 0 K. So fast a quench leaves more disorder than a real glass has, and the composition may really crystallise or unmix.", "cells": 6, "density": {"method": "The volume that VASP's r²SCAN gave after the learned potential's quench.", "known_error": "Against 31 measured amorphous metals it was 3% high on average, and its root-mean-square error in a change was 9%.", "g_per_cm3": 16.8}, "resistivity": {"method": "Calculated by the Kubo–Greenwood formula, in r²SCAN without spin, by our plane-wave PAW DFT code, at 500 eV on a shifted 3×3×3 mesh. The formula's delta function is broadened to a half-width of 0.1 eV at 1/e of its height. The cells' conductivities are averaged over the axes and then over the cells. The structure is VASP's relaxed one, with no thermal motion, so the temperature enters only by the Fermi function. Spin–orbit coupling, localisation beyond the cell, and a real sample's impurities, voids and surfaces are left out.", "known_error": "It narrowly missed our bar on 93 measured amorphous metals with under 40% of Mn, Fe and Co. It was about 10% low on average, and the root-mean-square error of the logarithm was 26% (32% among films), against 53% for one constant. By a split made afterwards, the 71 that are based on transition metals give 21% against 28%, with 83% of clearly different pairs in the right order, where our bar is 85%. All ten that measure over 300 µΩ cm came out at 0.4 to 0.7 of that. Only one of the 93 held nitrogen, and none was a boride or phosphide of an early transition metal.", "numerical_tests": "In tests on other cells, a 4×4×4 mesh moved seven resistivities by −2 to +7%. In PBEsol, 200 atoms moved three glasses' by about 1%, and raised a better conductor's by 19%. Our own sum on VASP's matrix elements agreed within 3% in three cells, in r²SCAN and PBEsol.", "cautions": ["Some of these results are doubtful; see the notes after them."], "at_300_k_microohm_cm": 165.0, "its_standard_error_over_the_cells": 3.0, "by_cell_microohm_cm": {"1": 165.0, "2": 171.0, "3": 155.0, "4": 158.0, "5": 169.0, "6": 175.0}, "at_other_broadenings_microohm_cm": {"0.05 eV": 175.0, "0.2 eV": 159.0, "0.4 eV": 152.0}, "notes_on_the_results": {"cautions": ["In cells 1, 4 and 5, the program found no broadening at which the conductivity is level at 300 K.", "Among the checked alloys that were calculated at 100 to 200 µΩ cm, one constant did as well as this method (22%), so a small difference from another such alloy may not be real."]}}, "thermal_conductivity": {"method": "The electrons' part is from the same Kubo–Greenwood sums, in r²SCAN without spin, by our plane-wave PAW DFT code. The vibrations' part is by the harmonic theory of Allen and Feldman, in r²SCAN without spin, by our plane-wave PAW DFT code. That relaxed the atoms of cells 1 and 2 again, and found the force constants by perturbation theory, at 500 eV and Γ with the levels smeared by 0.2 eV. They were interpolated to 4×4×4 wavevectors, and the theory's delta function was given a standard deviation of 0.47 meV. The structure is frozen at every temperature. Anharmonicity and the long free paths of sound waves are left out.", "known_error": "It failed our check on 17 totals from laboratories, with a root-mean-square error of the logarithm of 44%, against 42% for a guess from one resistivity for all. Without one paper's three Fe–Sn films, whose values are indirect, those are 27 and 39%. By a split made afterwards, the seven non-magnetic ones, all bulk glasses of Zr or Pd, give 9 and 15%, but are too few to judge by. The electrons' part has the resistivity's error. In five non-magnetic glasses the vibrations' part was 0.4 to 0.8 of what the measured total leaves after the Wiedemann–Franz law. Only room temperature was compared.", "total_at_300_k_w_per_m_k": 5.0, "electrons_part_at_300_k_w_per_m_k": 4.46, "their_lorenz_number_v2_per_k2": 2.46e-08, "vibrations_part_at_300_k_w_per_m_k": 0.53, "total_by_temperature_w_per_m_k": {"100 K": 1.92, "150 K": 2.72, "200 K": 3.49, "250 K": 4.24, "300 K": 5.0, "400 K": 6.52, "500 K": 8.06, "600 K": 9.64}}, "thermopower": {"method": "The same Kubo–Greenwood sums, in r²SCAN without spin, by our plane-wave PAW DFT code.", "known_error": "It isn't converged in the mesh or the broadening, and halving or doubling that flipped its sign in about a third of 270 alloys. In three papers' nine glasses, eight of them based on Ca or Ga, its sign was right, and its root-mean-square error was 4 µV/K, against 6 for guessing zero. It didn't follow their changes with composition.", "at_300_k_microvolt_per_k": -1.7, "its_standard_error_over_the_cells": 2.0, "at_other_broadenings_microvolt_per_k": {"0.05 eV": -1.8, "0.2 eV": 0.0}}, "density_of_states": {"method": "Our sums over the same levels, in r²SCAN without spin, by our plane-wave PAW DFT code, each broadened by exp(−x²/s²) with s = 0.15 eV, and counting both spins.", "known_error": "It wasn't checked against measurements. A measured Sommerfeld coefficient is larger than the bare one, by the electrons' coupling to vibrations and spins.", "at_the_fermi_level_per_ev_and_atom": 0.57, "bare_sommerfeld_coefficient_mj_per_k2_and_mole_of_atoms": 1.3, "by_depth_below_the_fermi_level_per_ev_and_atom": {"0.5 eV": 0.65, "1 eV": 0.74, "1.5 eV": 0.82, "2 eV": 0.89, "2.5 eV": 0.94, "3 eV": 0.94, "3.5 eV": 0.92, "4 eV": 0.84, "4.5 eV": 0.78, "5 eV": 0.73, "5.5 eV": 0.67, "6 eV": 0.61, "6.5 eV": 0.5, "7 eV": 0.42, "7.5 eV": 0.37, "8 eV": 0.29}}, "thermodynamics": {"method": "Our harmonic sums over the modes of cells 1 and 2, in r²SCAN without spin, by our plane-wave PAW DFT code, at constant volume and with no part for electrons or spins.", "known_error": "They weren't checked against measurements. They leave out anharmonicity, expansion, the glass transition and the configurational entropy.", "heat_capacity_j_per_g_k": {"100 K": 0.103, "150 K": 0.125, "200 K": 0.137, "250 K": 0.144, "300 K": 0.148, "400 K": 0.152, "500 K": 0.155, "600 K": 0.156}, "vibrational_entropy_at_300_k_j_per_k_and_mole_of_atoms": 35.0, "zero_point_energy_mev_per_atom": 31.6}, "run_times": ["r²SCAN ground state and Kubo–Greenwood sums in our DFT code, 6 runs (100 atoms): 253 to 345 s each on 16 vCPUs (AMD EPYC).", "r²SCAN relaxation, perturbation theory and Allen–Feldman sums in our DFT code, 2 runs (100 atoms): 812 to 908 s each on 16 vCPUs (AMD EPYC)."]}